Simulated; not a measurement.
{"formula": "CrV2O6", "space_group": "P-1", "property": "refractive index and optical absorption", "method": {"name": "r²SCAN+U by independent particles, moved to HSE06's gap, without excitons, local fields, phonons or spin–orbit coupling", "program": "dft", "known_error": "We have no test on magnets, and in our tests on 54 other crystals with direct gaps over 1.2 eV, it missed the refractive index measured below the gap by 3% on average."}, "notes": ["HSE06 can hold up moments and open a false gap in a compound that is really a metal, as many with one d electron or a mixed valence are.", "The onsets share the error of HSE06's gap. In our tests on 44 magnetic insulators of 3d metals, HSE06 missed the measured gap, mostly an edge of absorption, by 0.7 eV on average, and was usually too wide.", "The remaining notes are on the crystal's structure and ground state.", "In our tests on oxides, the gap in r²SCAN with a U missed measured ones by 0.5 eV on average, and was about as often too wide as too narrow.", "r²SCAN+U can choose the wrong magnetic order, or give one to a crystal that really has none."], "caution": "Some of these results are doubtful; see the notes after them.", "structure": {"cell": {"a": 5.427, "b": 6.635, "c": 6.921, "alpha": 83.67, "beta": 77.8, "gamma": 71.57}, "sites": [["Cr", "2i", 0.2466, 0.0814, 0.4172], ["V", "2i", 0.2508, 0.611, 0.2872], ["V", "2i", 0.3056, 0.1666, 0.8946], ["O", "2i", 0.0385, 0.6755, 0.1251], ["O", "2i", 0.1415, 0.8076, 0.4648], ["O", "2i", 0.2661, 0.3682, 0.3917], ["O", "2i", 0.2752, 0.0412, 0.1284], ["O", "2i", 0.3663, 0.0349, 0.6695], ["O", "2i", 0.4377, 0.3933, 0.8376]], "relaxed_in": "r²SCAN+U (U = 1 eV on Cr and 1 eV on V)", "starting_structure": "a calculated one from the Alexandria database"}, "values": {"refractive_index_at_long_wavelengths": 2.21, "electronic_permittivity": 4.86, "refractive_index_at_589_nm": 2.34, "refractive_index_at_589_nm_by_polarisation": {"at 54° from b": 2.24, "at 37° from a": 2.3, "at 22° from c": 2.48}, "birefringence_at_long_wavelengths": 0.175, "birefringence_at_589_nm": 0.246, "abbe_number": null, "onset_of_direct_absorption_at_1_per_μm_eV": 2.52, "onset_above_band_gap_eV": 0.03, "onset_of_direct_absorption_at_10_per_μm_eV": 3.15, "direct_absorption_at_589_nm_per_μm": 0, "efficiency_of_an_ideal_solar_cell_0.5_μm_thick_by_direct_absorption_percent": 11.6}, "ground_state": {"method": "r²SCAN+U", "program": "dft", "energy_above_hull_meV_per_atom": 58, "magnetic_order": "antiferromagnetic"}, "notes_on_the_results": {"notes": ["Every transition is moved up by 1.43 eV, which makes the least direct gap 2.52 eV, as in HSE06. The band gap in HSE06 is 2.49 eV, and without phonons nothing is absorbed between the two.", "The transition across r²SCAN+U's least direct gap is weak: its Kane energy 2|p|²/m is 0.05 eV, as a mean over polarisations. No transition at that point up to 3.0 eV higher has a mean Kane energy of 1 eV.", "Some polarisation reaches 1 per μm at 2.52 eV, and at 2.66 eV all of them do, a spread of 0.15 eV. The first polarisation lies at 33° from c and the last at 50° from a, 87° apart.", "Up to 10 eV, the mean ε₂, smoothed by 0.1 eV, has peaks of 1.6 at 3.3 eV and 5.6 at 6.0 eV.", "The mean index rises by 0.1952 from 656 to 486 nm, for an Abbe number of 6.9, which doesn't count, since the crystal absorbs at or near those wavelengths.", "Sunlight (AM1.5G) offers 6.3 mA/cm² above the band gap of 2.49 eV, of which a film 500 nm thick on a mirror, with no reflection at its front, absorbs 5.8. With only the radiative loss of a perfect absorber with that gap, a film's efficiency would be 11.6%. That is as uncertain as the absorption near the edge.", "The shift exceeds the gap that it corrects, so the strength of the absorption near the edge is uncertain. Where that absorption is strong, the index is uncertain too, even at long wavelengths. In a magnet one shift for all transitions is crude, and those within an ion's own shell, which colour many such crystals, are missing.", "The remaining notes are on the crystal's structure and ground state.", "Another structure of this formula, one built by analogy with a form of CrTa₂O₆, in space group Pc, lies 28 meV per atom below the crystal."]}, "run_times": {"this_property": ["HSE06 single point with band energies (36 atoms, 18 k-points, bands at 8 k-points, spin-polarised): 84 s on 16 vCPUs (AMD EPYC).", "r²SCAN+U single point with independent-particle optics (36 atoms, 96 k-points, 48-point k-mesh for the optics, 314 bands, k·p interpolation between the k-points, spin-polarised): 2.9 min on 16 vCPUs (AMD EPYC).", "r²SCAN+U single point with independent-particle optics (36 atoms, 96 k-points, 1 k-point for the optics, 106 empty bands, spin-polarised): 79 s on 16 vCPUs (AMD EPYC).", "Together these used 90 vCPU-minutes."]}}